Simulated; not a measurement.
{"formula": "Zn2Co3O8", "space_group": "P-1", "property": "lattice thermal conductivity", "of": {"temperature_K": 600}, "method": {"name": "the phonons' Boltzmann equation with three-phonon, four-phonon and isotope scattering but none by spins, and wave-like tunnelling between branches, on forces from r²SCAN+U", "program": "The DFT code, phono3py 4.13 and FourPhonon 1.3, with our own scripts for the force constants", "known_error": "Our test against measurement left out runs that failed such a check."}, "notes": ["The crystal is taken as perfectly ordered, and any mixing of its elements on one kind of site, as in a solid solution, would usually lower the conductivity, and greatly if their masses differ widely.", "The forces are those of the antiferromagnetic state that was calculated, at 0 K. Heat that the spins carry is left out, and so is their scattering of phonons. That scattering would lower the lattice's part, above all where the spins are disordered. In our test at 300 K, MnF₂, MnO and MnTe, and NiO and Fe₂O₃ with a U, came out at 0.7 to 1.4 times their measured conductivities, but Cr₂O₃ at 3.4 times.", "An element's sites are numbered in the order in which the structure lists them.", "Wavevectors q are in the reciprocal axes of the conventional cell.", "The remaining notes are on the crystal's structure and ground state.", "In our tests on oxides, the gap in r²SCAN with a U missed measured ones by 0.5 eV on average, and was about as often too wide as too narrow.", "r²SCAN+U can choose the wrong magnetic order, or give one to a crystal that really has none.", "With a U, an order of the d orbitals can distort a crystal far more than it really does."], "caution": "Some of these results are doubtful; see the notes after them.", "values": {"conductivity_W_per_m_K": null}, "structure": {"cell": {"a": 4.837, "b": 5.535, "c": 5.595, "alpha": 60.89, "beta": 89.37, "gamma": 78}, "sites": [["Zn", "2i", 0.1163, 0.5798, 0.705], ["Co", "1a", 0, 0, 0], ["Co", "2i", 0.4946, 0.999, 0.2539], ["O", "2i", 0.1271, 0.2226, 0.6646], ["O", "2i", 0.1298, 0.2249, 0.1171], ["O", "2i", 0.3814, 0.797, 0.0938], ["O", "2i", 0.4095, 0.7898, 0.5938]], "relaxed_in": "r²SCAN+U (U = 2.3 eV on Co)", "starting_structure": "a calculated one from the Materials Project"}, "ground_state": {"method": "r²SCAN+U", "program": "dft", "energy_above_hull_meV_per_atom": 148, "magnetic_order": "antiferromagnetic"}, "notes_on_the_results": {"notes": ["The conductivity isn't settled, since the fitted force constants miss the cubic forces by 27.8%, where the limit is 25%. That is a failure of the fit, which in a magnet or a metal can come of the electrons changing their state as the atoms move.", "The solution itself came to 4.66 W/(m K), as a mean over directions. That and the figures below may be far off, and count as no values. The force constants were fitted to the forces in 70 randomly displaced supercells, with Born charges found by perturbation theory with PBEsol+U, on the crystal as relaxed in that, with a U of 3.32 eV on Co.", "By direction, the solution came to 5.91 W/(m K) along a, 3.51 along b and 5.27 along c, and its principal values are 2.81, 5.25 and 5.93. The lowest lies 1° from the normal to a and c.", "The heat capacity is 3.85 MJ/(m³ K). In displacements as large as classical thermal motion's, the cubic forces are 21% of the harmonic ones. The strongest bonds set that figure, which says little of a loosely held atom. Over all the modes, most of which carry little heat, the phonons' widths are on average 4.0% of their frequencies. Four-phonon collisions make 11% of the scattering of those that carry the heat.", "Half of the heat is carried by phonons below 70 cm⁻¹, and nine tenths below 280, in a spectrum that reaches 730. Half is carried by free paths of over 19 nm, in modes that hold 0.60% of the heat capacity. Half is carried by phonons that are faster than 3.8 km/s, and half by those that live longer than 4.1 ps. These medians follow whichever modes still carry the heat, so more scattering can raise them. Those figures are of the mean over directions. In the worst one, half of the heat is carried by modes that hold 0.18% of the heat capacity, and the carriers' velocities have a median component that way of 2.6 km/s, and their lifetimes a median of 5.2 ps. In the best, those are 0.35%, 3.1 km/s and 4.3 ps.", "By frequency, in steps of 50 cm⁻¹ from zero, the shares of the heat are 25, 46, 10, 3, 4, 3, 2 and 2%, with 5% above 400. By branch, counted from the lowest at each wavevector, the first 6 carry 26, 31, 21, 1, 1 and 1%, and the other 33 together 18%.", "These are the 8 modes with the largest shares of the heat on this mesh of 729 wavevectors, each with its number of equivalent wavevectors, its frequency, speed and lifetime, and their joint share: branch 3 at q = (1/9, 0, 0), ×2, 55 cm⁻¹, 7.1 km/s, 16 ps, 3.6%; branch 1 at q = (0, 1/9, 0), ×2, 2 cm⁻¹, 15 km/s, 3.4 ps, 3.0%; branch 3 at q = (0, 1/9, 1/9), ×2, 54 cm⁻¹, 7.4 km/s, 12 ps, 2.7%; branch 3 at q = (0, 1/9, 0), ×2, 52 cm⁻¹, 6.5 km/s, 12 ps, 1.9%; branch 1 at q = (1/9, 0, 0), ×2, 23 cm⁻¹, 3.7 km/s, 29 ps, 1.8%; branch 2 at q = (1/9, 0, −1/9), ×2, 43 cm⁻¹, 4.1 km/s, 26 ps, 1.6%; branch 3 at q = (1/9, 1/9, 0), ×2, 67 cm⁻¹, 6.8 km/s, 8.4 ps, 1.6%; branch 2 at q = (1/9, 1/9, 1/9), ×2, 43 cm⁻¹, 4.2 km/s, 24 ps, 1.6%. The modes nearest Γ also stand for the longer waves that the mesh misses, so their shares, and those of the lowest frequencies, depend on the mesh.", "It would be 12% higher without four-phonon scattering, the same with one isotope of each element, and 1% lower by relaxation times, which treat every collision as resisting the flow. Tunnelling between modes gives 15% of it, or 0.68 W/(m K), which is left out of the shares of the heat above. Our own correction for the longest sound waves, which phono3py's mesh samples poorly, gives 13% of the conductivity. In grains of 100 nm, whose walls scatter every phonon, it is 3.73 W/(m K), or 80% as much. That includes 0.69 W/(m K) of tunnelling, which was calculated again with the walls' scattering added to the modes' widths. Of the heat in those grains, tunnelling aside, half is carried below 81 cm⁻¹ and nine tenths below 323, and the lowest three branches carry 73%. With tunnelling, the conductivity within such a grain is 4.63 W/(m K) along a, 2.79 along b and 4.36 along c. Tunnelling isn't calculated again for the mean values without four-phonon scattering and with one isotope of each element, but is held at 0.68 W/(m K).", "By the fitted force constants, the lowest optical mode at Γ is 130 cm⁻¹, with 98% of its kinetic energy on Zn; and the lowest mode of the waves that double the cell, at q = (0, 1/2, 0), is 41 cm⁻¹, moving the atoms mostly along a, with 43% of its kinetic energy on Co (29% on Co2 and 14% on Co1), 29% on O and 27% on Zn. A mode can be low because its atoms are heavy, so these shares needn't show which atom is held most loosely.", "At 600 K its phonons are strongly damped. Heat then also shifts their frequencies, which is left out, and can change the value by a third or more.", "A separate calculation of its harmonic spectrum, by frozen waves, found no imaginary mode at its own wavevectors.", "The remaining notes are on the crystal's structure and ground state.", "The crystal's relaxation began in space group C2/m with 13 atoms in the primitive cell, and didn't keep that symmetry.", "Another structure of this formula, one from the Materials Project in space group P6_3mc, lies 35 meV per atom below the crystal."]}, "run_times": {"this_property": ["Drawing of randomly displaced supercells: 4 s on 4 vCPUs (Intel Xeon).", "r²SCAN+U single point, 74 runs (spin-polarised): from 42 s (78 atoms, 2×2×2 k-mesh) to 7.8 min (78 atoms, 3×3×3 k-mesh) on 16 vCPUs, summing to 3.3 h.", "PBEsol+U single point, 4 runs (26 atoms, spin-polarised): from 8 s (40 k-points) to 53 s (168 k-points) on 16 vCPUs, summing to 94 s.", "PBEsol+U search for the lowest filling of the orbitals (26 atoms, 12 k-points, spin-polarised, light settings): 2.4 min on 4 vCPUs (Intel Xeon).", "PBEsol+U relaxation (26 atoms, 75 k-points, spin-polarised, 8 steps): 32 s on 16 vCPUs (AMD EPYC).", "PBEsol+U single point with band energies, 3 runs (26 atoms, 168 k-points, spin-polarised): from 29 s (bands at 30 k-points) to 51 s (bands at 275 k-points) on 16 vCPUs (AMD EPYC), summing to 1.9 min.", "PBEsol+U DFPT permittivity and Born charges with their ground state (26 atoms, 168 k-points, further k-points of its own for the field's response, spin-polarised): 14 min on 16 vCPUs (AMD EPYC).", "phono3py and FourPhonon, phonon Boltzmann transport with three-phonon scattering and randomly sampled four-phonon processes, after a fit of force constants to given forces (13 atoms, 729 three-phonon q-points): 9.9 min on 16 vCPUs (AMD EPYC).", "Together these used 61 vCPU-hours."]}}